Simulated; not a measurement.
{"formula": "Ce2GeAt2", "space_group": "P-3m1", "property": "Bader charges", "method": {"name": "r²SCAN+rVV10, with Bader's analysis of the density", "program": "our DFT code", "known_error": "In our tests on over 100 crystals, our DFT code's and VASP's mean charges of an element differed by 0.01 e in the median, and by about 0.3 e at most, in perchlorates, where our DFT code's match a calculation with all the electrons."}, "notes": ["A Bader charge is not an oxidation state: in a salt it's usually smaller, and in an alloy it also counts how the atoms share the space.", "Our own script averages the atoms' charges, and gives any maximum of the density on a bond between two like atoms of a non-metal or metalloid to those atoms.", "The values leave out spin–orbit coupling.", "The remaining notes are on the crystal's structure and ground state.", "One compound that might be among its lowest competing phases, Ce₆Ge₃At₅ (structure by analogy, space group C2/m, with 14 atoms in its primitive cell), went uncalculated, so the energy above the hull may be too low.", "Nearly all the compounds of At from which the hull is built are copies of like elements' compounds, so a missing competing phase is likelier than usual.", "r²SCAN leaves the 4f electron of trivalent Ce at the Fermi level, which can make an insulator a metal. A partly filled 4f shell has several states in r²SCAN, and a calculation can end in one that is up to 0.1 eV per atom above the lowest. Spin–orbit coupling, left out unless a result names it, is strong in At. In our r²SCAN tests it raised four astatides' formation energies by 0.2 eV per At atom, lowered KAtF₄'s by as much, and narrowed the astatides' gaps by up to 0.9 eV.", "Beside the open 4f shell of trivalent Ce, Eu or Yb, the gap in r²SCAN+rVV10 usually opens at the 4f levels, and was 4 to 8 times too narrow in our tests on five oxides.", "r²SCAN+rVV10 can choose the wrong magnetic order, or give one to a crystal that really has none."], "caution": "The crystal's structure or ground state is in some doubt; see the notes after the results.", "structure": {"cell": {"a": 4.435, "c": 11.096}, "sites": [["Ce", "2d", "1/3", "2/3", 0.1481], ["Ge", "1a", 0, 0, 0], ["At", "2d", "1/3", "2/3", 0.6565]], "relaxed_in": "r²SCAN+rVV10", "starting_structure": "a guess, made by putting other elements into another crystal's structure, with its cell estimated from like compounds, by learned potentials and a fit to DFT's volumes"}, "values": {"mean_charges_e": {"Ce": 1.57, "Ge": -1.88, "At": -0.64}, "mean_basin_volumes_Å3": {"Ce": 23.6, "Ge": 37.2, "At": 52.1}}, "ground_state": {"method": "r²SCAN+rVV10", "program": "our DFT code", "energy_above_hull_meV_per_atom": 0, "magnetic_order": "antiferromagnetic", "kind_of_order_is_decided_in_this_method": false}, "notes_on_the_results": {"notes": ["The remaining notes are on the crystal's structure and ground state.", "The magnetic order is undecided, since the states that were compared may fill their orbitals differently."]}, "run_times": {"this_property": ["Our DFT code, r²SCAN+rVV10 single point with Bader charges (10 atoms, 144 k-points, spin-polarised): 2.4 min on 16 vCPUs (Intel Xeon)."]}}